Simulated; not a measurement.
{"formula": "Li7H5O", "space_group": "Cmcm", "property": "effective masses", "method": {"name": "r²SCAN without spin–orbit coupling or phonons, as the bare bands' conductivity masses, averaged over each edge's carriers at 300 K", "program": "The DFT code and BoltzTraP2 26.3.1", "known_error": "In our tests against HSE06 with spin–orbit coupling, r²SCAN's mean masses were 8% off for the electrons of 12 semiconductors and 13% off for the holes of nine, which were mostly too light."}, "notes": ["A carrier's mass is the harmonic mean over directions.", "The distance to the next band is the least at one k-point, among the states within 0.1 eV of the edge.", "Values are capped at 50 mₑ. A heavier mass is only rough, and the interpolation's noise can make it far too light.", "Coordinates of k are in the reciprocal axes of the conventional cell.", "The remaining notes are on the crystal's structure and ground state.", "The gap in r²SCAN is typically 20 to 30% too narrow, by our tests."], "caution": "Some of these results are doubtful; see the notes after them.", "structure": {"cell": {"a": 2.82, "b": 9.384, "c": 16.067}, "sites": [["Li", "4c", 0, 0.4302, 0.25], ["Li", "8f", 0, 0.0895, 0.6154], ["Li", "8f", 0, 0.2025, 0.1822], ["Li", "8f", 0, 0.3654, 0.5365], ["O", "4c", 0, 0.8002, 0.25], ["H", "4a", 0, 0, 0], ["H", "8f", 0, 0.2743, 0.074], ["H", "8f", 0, 0.4581, 0.6499]], "relaxed_in": "r²SCAN", "starting_structure": "a calculated one from the Alexandria database"}, "values": {"electron_mass_mₑ": 0.73, "electron_masses_by_direction_mₑ": {"along c": 0.33, "along a": 1.1, "along b": 4.4}, "electron_density_of_states_mass_mₑ": 1.5, "effective_density_of_conduction_states_at_300_K_per_cm3": 4.7e+19, "conduction_bottom_at": "zone-boundary point k = (0, 1, 0)", "distance_to_the_next_conduction_band_eV": 0.72, "hole_mass_mₑ": 1.8, "hole_masses_by_direction_mₑ": {"along a": 0.61, "along b": "over 50", "along c": "over 50"}, "hole_density_of_states_mass_mₑ": 9.9, "effective_density_of_valence_states_at_300_K_per_cm3": 7.8e+20, "valence_top_at": "Γ", "distance_to_the_next_valence_band_eV": 0.0}, "ground_state": {"method": "r²SCAN", "program": "dft", "energy_above_hull_meV_per_atom": 46, "magnetic_order": "none"}, "notes_on_the_results": {"notes": ["Holes, whose edge lies at Γ: 0.61 mₑ along a, over 58 along b and over 58 along c, with a harmonic mean of 1.80. Their density-of-states mass, with all bands and valleys, is 9.92 mₑ. Two bands meet at the edge, to within 5 meV.", "HSE06 puts the valence top at zone-boundary point k = (0.5, 0.5, 0), so the holes' masses may differ from these."]}, "run_times": {"this_property": ["r²SCAN single point with band energies, 6 runs (26 atoms, 48 k-points): from 5 s (bands at 250 k-points) to 16 s (bands at 320 k-points) on 16 vCPUs, summing to 56 s.", "r²SCAN single point with band energies (26 atoms, 48 k-points, bands at 2 k-points): 8 s on 4 vCPUs (Intel Xeon).", "BoltzTraP2, band interpolation and Boltzmann transport (26 atoms, 7 bands, 818 irreducible k-points): 30 s on 4 vCPUs (Intel Xeon).", "Together these used 17 vCPU-minutes."]}}